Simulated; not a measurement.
{"formula": "LaFe12O19", "space_group": "P6_3/mmc", "property": "electric field gradients and quadrupole couplings", "method": {"name": "r²SCAN+U (U = 2.5 eV on Fe)", "program": "dft", "known_error": "In our tests on 74 crystals, none a known magnet or with a U, 83 quadrupole couplings lay typically 10% from the measured ones, but small ones can be far off, and in four salts with nearly degenerate d orbitals Fe's Mössbauer splittings were mostly 1.6 to 3 times too large."}, "notes": ["The gradients are for atoms at rest. Vzz is the tensor's principal value of largest size. A coupling is the size of eQVzz/h, for the isotope's tabulated quadrupole moment Q (Stone, IAEA, INDC(NDS)-0833, 2021). A site's number counts its element's sites in the structure's order.", "The gradients are those of the magnetic state, whose order, uneven filling of the orbitals or slight distortion can give a site a gradient or an asymmetry that the structure's symmetry forbids. Where it makes a site's atoms differ, the largest is given. An NQR line leaves out the hyperfine field of that order, which would split it.", "The remaining notes are on the crystal's structure and ground state.", "In our tests on oxides, the gap in r²SCAN with a U missed measured ones by 0.5 eV on average, and was about as often too wide as too narrow.", "r²SCAN+U can choose the wrong magnetic order, or give one to a crystal that really has none."], "caution": "Some of these results are doubtful; see the notes after them.", "structure": {"cell": {"a": 5.913, "c": 22.806}, "sites": [["La", "2c", "1/3", "2/3", 0.25], ["Fe", "2a", 0, 0, 0], ["Fe", "2b", 0, 0, 0.25], ["Fe", "4f", "1/3", "2/3", 0.5279], ["Fe", "4f", "1/3", "2/3", 0.6897], ["Fe", "12k", 0.1676, 0.3352, 0.1087], ["O", "4e", 0, 0, 0.1539], ["O", "4f", "1/3", "2/3", 0.0563], ["O", "6h", 0.8182, 0.6364, 0.25], ["O", "12k", 0.1611, 0.3222, 0.5561], ["O", "12k", 0.4899, 0.9798, 0.1558]], "relaxed_in": "r²SCAN+U (U = 2.5 eV on Fe)", "starting_structure": "a calculated one from the Materials Project"}, "values": {"sites": {"La": {"Vzz_1e21_V_per_m2": -15.0, "asymmetry": 0.0, "Vzz_axis": "along c", "isotope": "139La", "quadrupole_coupling_size_MHz": 74.8, "highest_NQR_line_MHz": 16.0}, "Fe1": {"Vzz_1e21_V_per_m2": -20.5, "asymmetry": 0.0}, "Fe2": {"Vzz_1e21_V_per_m2": 10.1, "asymmetry": 0.0}, "Fe3": {"Vzz_1e21_V_per_m2": 0.8, "asymmetry": 0.0}, "Fe4": {"Vzz_1e21_V_per_m2": 4.08, "asymmetry": 0.0}, "Fe5": {"Vzz_1e21_V_per_m2": 1.62, "asymmetry": 0.08}, "O1": {"Vzz_1e21_V_per_m2": 1.62, "asymmetry": 0.0, "isotope": "17O", "quadrupole_coupling_size_MHz": 1.01, "highest_NQR_line_MHz": 0.302}, "O2": {"Vzz_1e21_V_per_m2": 3.3, "asymmetry": 0.0, "isotope": "17O", "quadrupole_coupling_size_MHz": 2.04, "highest_NQR_line_MHz": 0.612}, "O3": {"Vzz_1e21_V_per_m2": 4.35, "asymmetry": 0.21, "isotope": "17O", "quadrupole_coupling_size_MHz": 2.69, "highest_NQR_line_MHz": 0.8}, "O4": {"Vzz_1e21_V_per_m2": 2.89, "asymmetry": 0.5, "isotope": "17O", "quadrupole_coupling_size_MHz": 1.79, "highest_NQR_line_MHz": 0.513}, "O5": {"Vzz_1e21_V_per_m2": 2.88, "asymmetry": 0.83, "isotope": "17O", "quadrupole_coupling_size_MHz": 1.78, "highest_NQR_line_MHz": 0.485}}}, "ground_state": {"method": "r²SCAN+U", "program": "dft", "energy_above_hull_meV_per_atom": 24, "magnetic_order": "ferrimagnetic"}, "notes_on_the_results": {"notes": ["Where the asymmetry is near 1, Vzz's sign and axis say little.", "The remaining notes are on the crystal's structure and ground state.", "The electrons with a U may settle in several states, and this is the lowest that a search found in this cell."]}, "run_times": {"this_property": ["r²SCAN+U single point with electric field gradients (64 atoms, 98 k-points, spin-polarised): 2.9 min on 16 vCPUs (AMD EPYC)."]}}